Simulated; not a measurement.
{"formula": "ZrSeS", "space_group": "P3m1", "property": "the gap in a hybrid made for molecules, with unscreened exchange at long range", "method": {"name": "a long-range corrected hybrid, starting from the crystal as relaxed in r²SCAN+rVV10", "program": "dft", "settings": {"hybrid": "CAM-B3LYP"}, "run_in": "CAM-B3LYP", "as_run": ["The DFT code calculated the crystal as relaxed in r²SCAN+rVV10, with no atom moved, in CAM-B3LYP, which has 19% exact exchange at short range and 65% at long range, with parameters fitted to molecules."], "in_general": "CAM-B3LYP (Yanai et al., 2004) and LC-ωPBE (Vydrov and Scuseria, 2006) lack a crystal's screening. Spin–orbit coupling and zero-point motion are left out. Allowing for those, in our tests CAM-B3LYP's gaps were 1 to 3 eV too wide in semiconductors and main-group oxides, and LC-ωPBE's 4 to 5, reaching 5 and 7 with partly filled d shells. CAM-B3LYP was within about 1 eV in alkali halides and alkaline-earth fluorides. The DFT code gives the levels and the moments. Our own scripts find the band edges, taking levels between the k-mesh's points from a like hybrid of shorter range.", "caveats": ["Real crystals have S and Se mixed at random. This is an ordered model, with S on one side of each layer and Se on the other."]}, "notes": ["The DFT code calculated the crystal as relaxed in r²SCAN+rVV10, with no atom moved, in CAM-B3LYP, which has 19% exact exchange at short range and 65% at long range, with parameters fitted to molecules."], "values": {"band_gap_by_CAM-B3LYP_in_eV": 3.84}, "structure": {"cell": {"a": 3.731, "c": 6.029}, "sites": [["Zr", "1a", 0, 0, 0], ["Se", "1b", "1/3", "2/3", 0.2686], ["S", "1c", "2/3", "1/3", 0.7697]], "relaxed_in": "r²SCAN+rVV10", "starting_structure": "a calculated one from the Materials Project"}, "notes_on_the_results": {"notes": ["Band gap (CAM-B3LYP): 3.84 eV, indirect, from Γ to L. The least direct gap is 4.58 eV, at Γ. r²SCAN+rVV10's own gap is 0.91 eV, and its least direct gap is 1.56 eV."]}, "run_times": {"this_calculation": ["CAM-B3LYP single point (3 atoms, 243 k-points): 26 s on 16 vCPUs (AMD EPYC).", "The DFT code, double-range-separated hybrid single point with band energies (3 atoms, 243 k-points, bands at 3 k-points): 50 s on 16 vCPUs (AMD EPYC).", "Together these used 20 vCPU-minutes."]}}